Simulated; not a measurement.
{"material": "HfO2 with Ti on 12.5% of the cation sites, as a (111) film at 0% biaxial strain", "series": ["HfO2 with n Ti on cation sites, in a cell of 32 formula units, as a (111) film at 0% strain: the number n changes", "Fluorite oxides with 4 Ti on cation sites, in a cell of 32 formula units, as a (111) film at 0% strain: the host changes", "HfO2 with 4 X on cation sites, in a cell of 32 formula units, as a (111) film at 0% strain: the element X changes", "HfO2 with 4 Ti on cation sites, in a cell of 32 formula units, as a (111) film: the strain changes"], "method": "Plane-wave PAW DFT in our DFT code, with static nuclei, in a neutral periodic cell of 32 formula units, Hf28Ti4O64. Structures were searched with the learned potential PET-MAD, which also proposed the steps, and relaxed on r²SCAN+rVV10's forces at the k-point (¼, ¼, ¼). Values in r²SCAN, PBEsol and LDA are each relaxed again in that functional, on its own lattice, and HSE06's are single points on the r²SCAN+rVV10 structures. Energies, gaps and charges are taken on four k-points that include Γ, after a search for lower electronic states, which also tries spin in the main method, and in the others if the gap is narrow. A gap is between the last filled and the first empty level there, a defect's included. The smooth cutoff is centred at 570 eV, or 510 eV in HSE06. The film is a bulk cell with no surfaces, whose plane is held at this strain from the same composition's stress-free polar phase (positive is tensile). It can stretch and shear out of that plane. The polar phase's long axis is a, its polar and spacer layers alternate along b, and its polar axis is c. Space groups are those of the pure oxides. Each phase was tested for a plateau by relaxing its atoms further, towards 0.001 eV/Å, and then its cell if they moved, and any fall of over 0.5 meV per formula unit was kept. The cations are in one fixed quasi-random arrangement. Coordinations are Hoppe's effective ones, with their weighted bond lengths. The search for the tetragonal phase leans against forms in which Hf and Zr lose their eighth bond, and of two searches for a sevenfold phase, one that keeps it whole is preferred to one that half collapses. Each rival phase is clamped to the same plane, in the lowest of the orientations that fit it best. The polar phase has the film's named orientation, and is listed again in its own lowest one, which is the fair match for its rivals. Lattices are in the first one's axes. The orientations that are tried follow the pure phase's shape and symmetry, so with dopants or vacancies an untried one can lie lower. The other methods keep the main one's orientations, which needn't be their lowest, as the functionals differ in how far they favour a denser one. A phase that wasn't found may last in an orientation that fits less well. Two cells' levels are lined up by the mean electrostatic potential at their O atoms. There is no vibrational, surface or interface energy.", "known_errors": ["The checks against measurements give mean differences, for r²SCAN+rVV10 unless another method is named. Our marks were set beforehand. A value's is in brackets, and changes between compositions or stresses have to be within 50% of their size, with 80% going the right way.", "The polar phase's lattice constants, against measured ones of HfO2 with Ce, Y or Zr and of ZrO2: 0.6% off on 16 values (mark 1%). This met our marks.", "The HSE06 gap, against a film of Hf0.5Zr0.5O2: 6% too high on 1 value (mark 10%). This met our marks.", "The tetragonal phase's energy over the monoclinic's at 0 K, against the heats of that change in hot HfO2 and ZrO2: 28% too high on 2 values (mark 30%); the change is 98% off. This missed our marks.", "Whether the dopants with which one lab found a high remanent polarisation (Y, La, Sr, Ba, Nd, Sm and Er) favour polar over monoclinic HfO2, at 6.25%, more than those with a low one (Al, Ga, In, Mg, Co and Ni): 42 of 42 pairs go the right way. This met our marks. The order within either group wasn't tested.", "Which way HfO2's phases move with more Y, Sr, Ba, Mg or Ce, against experiment: 5 of 6 go the right way. This met our marks. The wrong one is Mg's.", "Other dopants weren't checked, nor the effects of vacancies or strain.", "VASP's r²SCAN+rVV10 differs by 6% on 23 energies (of 36 meV per formula unit on average).", "In undoped crystals, on 33 energies (of 47 meV per formula unit on average), the differences from the RPA are 6% for r²SCAN+rVV10, 33% for r²SCAN, 13% for PBEsol, 35% for LDA and 50% for HSE06.", "A doped cell's stress-free phases are searched twice, the second time harder. So a lower form may remain.", "Another quasi-random arrangement of the dopants changed 84 energies between phases by 24% on average, and 28 meV per formula unit at most."], "doubts": ["Some of these results are doubtful; see the notes after them."], "energy_over_the_polar_phase_meV_per_formula_unit": {"monoclinic (P2₁/c)": {"r²SCAN+rVV10": 20.6, "r²SCAN": -2.2, "PBEsol": 12.7, "LDA": 38.1, "HSE06": -19.3, "methods_agree_on_the_sign": "no"}, "antipolar orthorhombic (Pbca)": {"r²SCAN+rVV10": -14.2, "r²SCAN": -7.7, "PBEsol": -11.8, "LDA": -15.1, "HSE06": -6.4, "methods_agree_on_the_sign": "yes"}, "tetragonal (P4₂/nmc)": {"r²SCAN+rVV10": 33.0, "r²SCAN": 25.7, "PBEsol": 28.7, "LDA": 37.3, "HSE06": 13.9, "methods_agree_on_the_sign": "yes"}, "best-oriented polar": {"r²SCAN+rVV10": 0.0, "r²SCAN": 0.0, "PBEsol": 0.0, "LDA": 0.0, "HSE06": 0.0, "methods_agree_on_the_sign": "too close to tell"}}, "lowest_of_these": {"r²SCAN+rVV10": "antipolar", "r²SCAN": "antipolar", "PBEsol": "antipolar", "LDA": "antipolar", "HSE06": "monoclinic"}, "changes": {"from": "HfO2 with Ti on 12.5% of the cation sites, stress-free", "the monoclinic (P2₁/c) phase's energy over that of the polar phase in the film's named orientation, in meV per formula unit": {"r²SCAN+rVV10": 72.1, "r²SCAN": 65.3, "PBEsol": 80.8, "LDA": 95.7, "HSE06": 56.4, "methods_agree_on_the_sign": "yes"}, "the antipolar orthorhombic (Pbca) phase's energy over that of the polar phase in the film's named orientation, in meV per formula unit": {"r²SCAN+rVV10": 1.0, "r²SCAN": 1.9, "PBEsol": 0.8, "LDA": 0.5, "HSE06": -0.2, "methods_agree_on_the_sign": "too close to tell"}, "the tetragonal (P4₂/nmc) phase's energy over that of the polar phase in the film's named orientation, in meV per formula unit": {"r²SCAN+rVV10": -7.6, "r²SCAN": -7.9, "PBEsol": -8.9, "LDA": -3.1, "HSE06": -11.0, "methods_agree_on_the_sign": "yes", "note": "In the other case the tetragonal cell has lost many of its eighth bonds."}, "the polar phase's gap, in eV": {"r²SCAN+rVV10": 0.01, "r²SCAN": 0.01, "PBEsol": 0.01, "LDA": 0.0, "HSE06": 0.0, "methods_agree_on_the_sign": "too close to tell"}, "the polar phase's last filled and first empty levels, in eV": {"HSE06": [0.0, 0.0]}}, "phases": {"polar orthorhombic (Pca2₁)": {"search": "PET-MAD relaxed 17 starts, of which 17 kept this phase, and r²SCAN+rVV10 refined 1.", "r²SCAN+rVV10": {"a_b_c_A": [5.216, 4.973, 5.015], "volume_per_cation_site_A3": 32.52, "by_element": {"Ti": {"coordination": 6.1, "bond_A": 2.021, "bader_charge_e": 2.36}, "Hf": {"coordination": 6.8, "bond_A": 2.126, "bader_charge_e": 2.73}, "O": {"coordination": 3.4, "bond_A": 2.109, "bader_charge_e": -1.34}}, "mean_anion_shifts_from_fluorite_A": {"tetragonal_along_a": 0.361, "polar_along_c": 0.28, "antipolar_along_c": 0.285}, "mean_stress_in_the_plane_GPa": -0.2, "rms_shift_from_the_pure_phase_A": 0.06}, "r²SCAN": {"a_b_c_A": [5.244, 4.983, 5.033], "angles_deg": [90.1, 89.9, 90.0]}, "PBEsol": {"a_b_c_A": [5.212, 4.972, 5.013]}, "LDA": {"a_b_c_A": [5.159, 4.933, 4.966]}, "gap_eV": {"r²SCAN+rVV10": 3.31, "r²SCAN": 3.31, "PBEsol": 2.93, "LDA": 2.95, "HSE06": 4.59}}, "monoclinic (P2₁/c)": {"search": "PET-MAD relaxed 18 starts, of which 18 kept this phase, and r²SCAN+rVV10 refined 2.", "r²SCAN+rVV10": {"a_b_c_A": [5.013, 5.124, 5.367], "angles_deg": [84.7, 88.3, 90.6], "volume_per_cation_site_A3": 34.3, "by_element": {"Ti": {"coordination": 5.4, "bond_A": 1.968, "bader_charge_e": 2.37}, "Hf": {"coordination": 6.2, "bond_A": 2.107, "bader_charge_e": 2.73}, "O": {"coordination": 3.1, "bond_A": 2.089, "bader_charge_e": -1.34}}, "mean_stress_in_the_plane_GPa": 1.7}, "r²SCAN": {"a_b_c_A": [5.026, 5.137, 5.388], "angles_deg": [84.6, 88.4, 90.8]}, "PBEsol": {"a_b_c_A": [5.016, 5.121, 5.366], "angles_deg": [84.7, 88.2, 90.6]}, "LDA": {"a_b_c_A": [4.977, 5.08, 5.311], "angles_deg": [84.7, 88.1, 90.4]}, "gap_eV": {"r²SCAN+rVV10": 3.51, "r²SCAN": 3.49, "PBEsol": 3.1, "LDA": 3.12, "HSE06": 4.8}, "last_filled_and_first_empty_levels'_shifts_from_the_polar_phase_eV": {"HSE06": [-0.12, 0.08]}}, "antipolar orthorhombic (Pbca)": {"search": "PET-MAD relaxed 20 starts, of which 20 kept this phase, and r²SCAN+rVV10 refined 2.", "r²SCAN+rVV10": {"a_b_c_A": [5.199, 4.958, 5.018], "angles_deg": [90.2, 90.1, 90.4], "volume_per_cation_site_A3": 32.34, "by_element": {"Ti": {"coordination": 6.5, "bond_A": 2.044, "bader_charge_e": 2.36}, "Hf": {"coordination": 6.9, "bond_A": 2.131, "bader_charge_e": 2.73}, "O": {"coordination": 3.4, "bond_A": 2.116, "bader_charge_e": -1.34}}, "mean_stress_in_the_plane_GPa": 1.2}, "r²SCAN": {"a_b_c_A": [5.214, 4.974, 5.034], "angles_deg": [90.2, 90.3, 90.5]}, "PBEsol": {"a_b_c_A": [5.196, 4.958, 5.016], "angles_deg": [90.2, 90.1, 90.4]}, "LDA": {"a_b_c_A": [5.151, 4.916, 4.97], "angles_deg": [90.2, 90.0, 90.3]}, "gap_eV": {"r²SCAN+rVV10": 3.32, "r²SCAN": 3.29, "PBEsol": 2.93, "LDA": 2.97, "HSE06": 4.59}, "last_filled_and_first_empty_levels'_shifts_from_the_polar_phase_eV": {"HSE06": [-0.1, -0.1]}}, "tetragonal (P4₂/nmc)": {"search": "PET-MAD relaxed 19 starts, of which 19 kept this phase, and r²SCAN+rVV10 refined 3.", "r²SCAN+rVV10": {"a_b_c_A": [5.057, 5.027, 5.211], "angles_deg": [87.3, 89.6, 91.2], "volume_per_cation_site_A3": 33.07, "by_element": {"Ti": {"coordination": 4.7, "bond_A": 1.906, "bader_charge_e": 2.34}, "Hf": {"coordination": 6.5, "bond_A": 2.124, "bader_charge_e": 2.73}, "O": {"coordination": 3.1, "bond_A": 2.093, "bader_charge_e": -1.34}}, "mean_stress_in_the_plane_GPa": 0.2, "rms_shift_from_the_pure_phase_A": 0.29, "share_of_Hf_and_Zr_with_eight_bonds_of_those_that_vacancies_allow": 0.43}, "r²SCAN": {"a_b_c_A": [5.072, 5.039, 5.237], "angles_deg": [87.2, 89.6, 91.4]}, "PBEsol": {"a_b_c_A": [5.056, 5.027, 5.209], "angles_deg": [87.3, 89.5, 91.2]}, "LDA": {"a_b_c_A": [5.013, 4.985, 5.149], "angles_deg": [87.4, 89.6, 91.1]}, "gap_eV": {"r²SCAN+rVV10": 3.66, "r²SCAN": 3.67, "PBEsol": 3.25, "LDA": 3.24, "HSE06": 4.98}, "last_filled_and_first_empty_levels'_shifts_from_the_polar_phase_eV": {"HSE06": [-0.13, 0.25]}}, "non-polar orthorhombic (Pbcn)": {"search": "PET-MAD relaxed 2 starts, of which 0 kept this phase, and r²SCAN+rVV10 refined 1.", "not_found": "In r²SCAN+rVV10 it relaxed to a structure nearer to the monoclinic phase. It ended 0.21 Å rms from the pure monoclinic phase, with 0 atoms over 0.7 Å from its sites, and 41% of the way to the Pbcn phase. That end lies at +11.5 meV per formula unit from the polar phase."}, "best-oriented polar": {"search": "PET-MAD relaxed 21 starts, of which 20 kept this phase, and r²SCAN+rVV10 refined 2.", "r²SCAN+rVV10": {"a_b_c_A": [5.216, 4.973, 5.015], "volume_per_cation_site_A3": 32.52, "by_element": {"Ti": {"coordination": 6.1, "bond_A": 2.021, "bader_charge_e": 2.36}, "Hf": {"coordination": 6.8, "bond_A": 2.126, "bader_charge_e": 2.73}, "O": {"coordination": 3.4, "bond_A": 2.109, "bader_charge_e": -1.34}}, "mean_stress_in_the_plane_GPa": -0.2}, "r²SCAN": {"a_b_c_A": [5.244, 4.983, 5.033], "angles_deg": [90.1, 89.9, 90.0]}, "PBEsol": {"a_b_c_A": [5.212, 4.972, 5.013]}, "LDA": {"a_b_c_A": [5.159, 4.933, 4.966]}, "gap_eV": {"r²SCAN+rVV10": 3.31, "r²SCAN": 3.31, "PBEsol": 2.93, "LDA": 2.95, "HSE06": 4.59}, "last_filled_and_first_empty_levels'_shifts_from_the_polar_phase_eV": {"HSE06": [0.0, 0.0]}}}, "r²SCAN+rVV10_structure_of_the_polar_phase": {"cell_A": [[10.433, -0.01, -0.003], [0.008, 9.945, -0.003], [0.008, -0.01, 10.03]], "fractional_positions": {"Ti": "0.0202 0.0050 0.0019; 0.2309 0.5081 0.2513; 0.5223 0.5042 0.5052; 0.4820 0.7416 0.7442", "Hf": "0.0171 0.0089 0.4993; 0.9844 0.2397 0.2471; 0.9836 0.2398 0.7519; 0.0185 0.5102 0.0030; 0.0157 0.5080 0.4977; 0.9853 0.7422 0.2505; 0.9849 0.7415 0.7493; 0.2342 0.0108 0.2491; 0.2340 0.0052 0.7530; 0.2638 0.2435 0.0012; 0.2651 0.2452 0.5019; 0.2352 0.5101 0.7477; 0.2692 0.7404 0.9972; 0.2673 0.7368 0.4963; 0.5134 0.0076 0.0020; 0.5141 0.0075 0.4997; 0.4854 0.2476 0.2526; 0.4832 0.2414 0.7507; 0.5159 0.5134 0.9945; 0.4805 0.7370 0.2491; 0.7334 0.0090 0.2484; 0.7337 0.0077 0.7531; 0.7667 0.2409 0.9987; 0.7661 0.2406 0.5014; 0.7319 0.5086 0.2509; 0.7330 0.5124 0.7488; 0.7659 0.7446 0.0015; 0.7631 0.7401 0.5008", "O": "0.1336 0.1466 0.1259; 0.1169 0.1468 0.3762; 0.1348 0.1451 0.6275; 0.1117 0.1400 0.8803; 0.0684 0.4136 0.1847; 0.1857 0.4134 0.4263; 0.0667 0.4098 0.6784; 0.1839 0.4118 0.9279; 0.1395 0.6421 0.1290; 0.1146 0.6439 0.3746; 0.1337 0.6453 0.6247; 0.1174 0.6484 0.8765; 0.0648 0.9136 0.1755; 0.1838 0.9092 0.4274; 0.0681 0.9097 0.6797; 0.1812 0.9138 0.9366; 0.3838 0.1141 0.1278; 0.3667 0.1113 0.3774; 0.3833 0.1020 0.6277; 0.3638 0.1069 0.8776; 0.3122 0.3523 0.1885; 0.4387 0.3510 0.4396; 0.3155 0.3385 0.6832; 0.4331 0.3412 0.9318; 0.3833 0.6064 0.1189; 0.3563 0.6036 0.3639; 0.3921 0.6045 0.6165; 0.3697 0.6065 0.8669; 0.3187 0.8449 0.1741; 0.4309 0.8399 0.4273; 0.3188 0.8321 0.6846; 0.4347 0.8397 0.9215; 0.6336 0.1473 0.1265; 0.6155 0.1473 0.3767; 0.6320 0.1396 0.6268; 0.6139 0.1452 0.8765; 0.5659 0.4129 0.1779; 0.6820 0.4127 0.4350; 0.5657 0.4111 0.6751; 0.6840 0.4136 0.9286; 0.6338 0.6471 0.1242; 0.6085 0.6383 0.3785; 0.6312 0.6438 0.6240; 0.6135 0.6529 0.8692; 0.5643 0.9110 0.1822; 0.6825 0.9108 0.4322; 0.5623 0.8980 0.6838; 0.6851 0.9152 0.9365; 0.8878 0.1009 0.1187; 0.8668 0.1042 0.3728; 0.8831 0.1037 0.6242; 0.8649 0.1069 0.8730; 0.8160 0.3382 0.1820; 0.9327 0.3383 0.4305; 0.8148 0.3389 0.6825; 0.9345 0.3420 0.9325; 0.8844 0.6060 0.1257; 0.8640 0.6055 0.3752; 0.8836 0.6049 0.6250; 0.8673 0.6114 0.8761; 0.8146 0.8375 0.1850; 0.9338 0.8387 0.4328; 0.8154 0.8380 0.6842; 0.9379 0.8523 0.9358"}}, "notes_on_the_results": {"doubts": ["The cell that is listed as the monoclinic phase is strongly distorted, and lies 27% of the way to the polar phase.", "The cell that is listed as tetragonal is so only on average. It has distorted with the cell's own period, and only 43% of the Hf and Zr that could have eight bonds keep them. An undistorted tetragonal phase would lie higher."]}, "run_times": ["one phase's search with PET-MAD, and its r²SCAN+rVV10 relaxations in our DFT code, 10 runs (96 atoms): 187 to 1,332 s each on 4 vCPUs (AMD EPYC).", "tighter r²SCAN+rVV10 relaxations of the phases in our DFT code, 6 runs (96 atoms): 70 to 169 s each on 8 vCPUs (AMD EPYC 9755, Intel Xeon).", "one phase's r²SCAN+rVV10 relaxations in our DFT code as a clamped film, with starts and steps from PET-MAD, 6 runs (96 atoms): 126 to 448 s each on 8 vCPUs (AMD EPYC, AMD EPYC 9755, Intel Xeon).", "r²SCAN+rVV10 single points in our DFT code, with a search for lower electronic states and Bader charges (96 atoms): 2,284 s on 8 vCPUs (AMD EPYC 9755).", "the phases, bands and saddle relaxed again in r²SCAN, in our DFT code, with steps from PET-MAD (96 atoms): 2,634 s on 8 vCPUs (AMD EPYC 9755).", "tighter r²SCAN relaxations of the phases in our DFT code (96 atoms): 448 s on 8 vCPUs (AMD EPYC 9755).", "r²SCAN single points in our DFT code, with a search for lower electronic states (96 atoms): 1,188 s on 8 vCPUs (AMD EPYC 9755).", "the phases, bands and saddle relaxed again in PBEsol, in our DFT code, with steps from PET-MAD (96 atoms): 1,402 s on 8 vCPUs (AMD EPYC 9755).", "tighter PBEsol relaxations of the phases in our DFT code (96 atoms): 213 s on 8 vCPUs (AMD EPYC 9755).", "PBEsol single points in our DFT code, with a search for lower electronic states (96 atoms): 257 s on 8 vCPUs (AMD EPYC 9755).", "the phases, bands and saddle relaxed again in LDA, in our DFT code, with steps from PET-MAD (96 atoms): 2,029 s on 8 vCPUs (AMD EPYC 9755).", "tighter LDA relaxations of the phases in our DFT code (96 atoms): 278 s on 8 vCPUs (AMD EPYC 9755).", "LDA single points in our DFT code, with a search for lower electronic states (96 atoms): 251 s on 8 vCPUs (AMD EPYC 9755).", "HSE06 single points in our DFT code, with a search for lower electronic states, 2 runs (96 atoms): 78 to 80 s each on one H100."]}